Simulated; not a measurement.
{"formula": "YPd3", "space_group": "Pm-3m", "property": "relaxed structure and ground state", "method": {"name": "r²SCAN", "program": "VASP 6.6.1", "in_general": "The crystal is relaxed with density functional theory in VASP, a plane-wave PAW code, using r²SCAN, a meta-GGA functional, with spin. DFT starts from a learned potential's guess (PET-MAD or PET-OMat) where that lies near the starting structure, and from the starting structure too where the guess goes far. A few collinear magnetic orders are tried wherever a moment survives, and the relaxation keeps the starting symmetry unless such an order lowers it. All this is at 0 K, for perfectly ordered crystals, without zero-point energy, spin–orbit coupling, a Hubbard U or long-range dispersion forces. VASP gives the energies, forces and stresses, and our own optimiser moves the atoms and the cell, with the stress corrected for the finite cutoff."}, "values": {"volume_Å3_per_atom": 17.2, "density_g_per_cm3": 9.85, "formation_energy_eV_per_atom": -0.881, "cohesive_energy_eV_per_atom": 4.98, "band_gap_eV": 0.0, "magnetic_order": "none"}, "structure": {"cell": {"a": 4.098}, "sites": [["Y", "1a", 0, 0, 0], ["Pd", "3c", 0, 0.5, 0.5]], "relaxed_in": "r²SCAN", "starting_structure": "a measured one from the Crystallography Open Database", "before_relaxation": {"space_group": "Pm-3m", "cell": {"a": 4.068}, "sites": [["Y", "1a", 0, 0, 0], ["Pd", "3c", 0, 0.5, 0.5]]}}, "measured": ["Measured at an unlisted temperature: a = 4.068 Å (Loebich and Raub, Journal of the Less-Common Metals 30, 47, 1973; COD 1522384). The relaxed volume is 2.2% larger."], "notes_on_the_results": {"notes": ["Relaxed YPd₃: space group Pm-3m, 4 atoms in the primitive cell, 17.20 Å³ per atom, 9.85 g/cm³", "Neighbours: Y has 12 Pd at 2.90 Å [cuboctahedron]. Pd has 4 Y at 2.90 Å and 8 Pd at 2.90 Å [cuboctahedron].", "Formation energy: −0.881 eV per atom, from hcp Y (space group P6_3/mmc, ferromagnetic in r²SCAN, unlike the real metal; the moments lower it by about 40 meV per atom) and fcc Pd (space group Fm-3m, ferromagnetic in r²SCAN, unlike the real metal; the moments lower it by about 10 meV per atom).", "Cohesive energy: 4.98 eV per atom, from free atoms. The elements' own are Y 4.13, Pd 4.09.", "Magnetism: no moments. No lower state came from starting with parallel spins.", "Band gap (r²SCAN): none, so it is a metal. The density of states at the Fermi level, averaged over about 0.1 eV, is 0.31 per eV per atom."]}, "run_times": {"this_calculation": ["VASP, r²SCAN single point, 3 runs (4 atoms, light settings): from 33 s (500 k-points) to 66 s (500 k-points, spin-polarised) on 4 vCPUs (AMD EPYC), summing to 2.4 min.", "The learned potential PET-OMat, finite-difference Hessian to precondition DFT's relaxation, 2 runs (4 atoms): 7 to 10 s each on 4 vCPUs (AMD EPYC).", "VASP, r²SCAN relaxation (4 atoms, 250 k-points, 2 steps): 79 s on 4 vCPUs (AMD EPYC).", "VASP, r²SCAN relaxation (4 atoms, 1,458 k-points, 2 steps): 1.7 min on 16 vCPUs (AMD EPYC).", "VASP, r²SCAN single point with band energies (4 atoms, 686 k-points, bands at 78 k-points): 1.7 min on 4 vCPUs (AMD EPYC).", "Together these used 50 vCPU-minutes."]}}